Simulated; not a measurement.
{"formula": "SrZnGe", "space_group": "P-6m2", "property": "relaxed structure and formation energy", "method": {"name": "r²SCAN", "program": "dft", "known_error": "On alloys and other crystals with few anions or none in our tests, it missed measured formation enthalpies by 0.05 eV per atom and volumes by 1.5% on average. Its competing phases and elements may have used any of our builds. Put on one zero, their energies agreed within 0.13 meV per atom in nine of ten, but about one magnetic run in fifty ended in another state."}, "notes": ["A learned potential took the relaxation's first steps, and DFT finished it. No distortion of lower symmetry was looked for, except any that an order of spins or orbitals brings, so the crystal may be unstable against one.", "The hull is built from a list of measured and predicted phases of these elements, in the same method. Most of those were relaxed by a learned potential and then loosely by DFT, which in a few left the potential's cell as it was.", "The states at the Fermi level are averaged over about 0.1 eV.", "The formation energy is relative to fcc Sr (ferromagnetic in r²SCAN, unlike the real metal; the moments lower that metal by about 8 meV per Sr atom), hcp Zn and diamond Ge.", "The relaxed crystal is itself among the listed phases, one from the Materials Project."], "caution": "Some of these results are doubtful; see the notes after them.", "values": {"formation_energy_eV_per_atom": -0.601, "energy_above_hull_meV_per_atom": 30, "cohesive_energy_eV_per_atom": 2.98, "band_gap_eV": 0.0, "states_at_fermi_level_per_eV_per_atom": 0.34, "unenhanced_sommerfeld_coefficient_mJ_per_K2_per_mol_of_atoms": 0.79, "density_g_per_cm3": 5.07, "volume_Å3_per_atom": 24.66, "magnetic_order": "none", "dimensions_of_bonding": 3, "is_polar": false, "nearest_neighbours_Å": {"Zn–Ge": 2.48, "Sr–Zn": 3.39}, "neighbours": {"Sr": "6 Zn at 3.39 Å and 6 Ge at 3.39 Å", "Zn": "3 Ge at 2.48 Å and 6 Sr at 3.39 Å", "Ge": "3 Zn at 2.48 Å and 6 Sr at 3.39 Å"}, "lowest_mixture_of_other_formulas": [{"formula": "Sr3Zn2Ge4", "space_group": "C2/m", "share_of_atoms": 0.5, "formation_energy_eV_per_atom": -0.615, "structure_is_from": "Alexandria"}, {"formula": "Sr3Zn4Ge2", "space_group": "C2/m", "share_of_atoms": 0.5, "formation_energy_eV_per_atom": -0.481, "structure_is_from": "Alexandria"}], "energy_above_that_mixture_meV_per_atom": -53}, "structure": {"cell": {"a": 4.288, "c": 4.646}, "sites": [["Sr", "1a", 0, 0, 0], ["Zn", "1d", "1/3", "2/3", 0.5], ["Ge", "1f", "2/3", "1/3", 0.5]], "relaxed_in": "r²SCAN", "before_relaxation": {"source": "a calculated one from the Materials Project", "space_group": "P-6m2", "cell": {"a": 4.289, "c": 4.644}, "sites": [["Sr", "1a", 0, 0, 0], ["Zn", "1d", "1/3", "2/3", 0.5], ["Ge", "1f", "2/3", "1/3", 0.5]]}}, "notes_on_the_results": {"notes": ["The crystal lies 30 meV per atom above another structure of this formula, one built by analogy with a form of SrZnSi, in space group P6_3/mmc. That structure has a formation energy of −0.630 eV per atom and 24.5 Å³ per atom, and is listed with 6 atoms in its primitive cell. On its own mesh of k-points, that structure's gap is zero in r²SCAN.", "No lower state came from starting with parallel spins."]}, "run_times": {"relaxation_and_ground_state": ["The learned potential PET-MAD, first guess at the structure, which DFT may not use (3 atoms): 13 s on 4 vCPUs (AMD EPYC).", "r²SCAN single point, 4 runs (3 atoms): from 5 s (135 k-points, spin-polarised) to 8 s (8×8×8 k-mesh, spin-polarised, light settings) on 4 vCPUs, summing to 26 s.", "r²SCAN relaxation, 2 runs (3 atoms, 4 steps): 5 s (648 k-points) and 16 s (3,584 k-points) on 4 vCPUs.", "r²SCAN single point with band energies (3 atoms, 9×9×9 k-mesh, bands at 228 k-points): 7 s on 4 vCPUs (Intel Xeon 6975P-C).", "Together these used 4.5 vCPU-minutes."]}}